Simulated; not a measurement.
{"formula": "Sr5In3", "space_group": "I4/mcm", "property": "surface energy and work function", "of": {"face": "(1 0 1)", "terminations": ["Sr, with Sr at 0.25 Å and In at 0.88 Å beneath it as cut", "Sr, with In at 0.63 Å beneath it as cut"]}, "method": {"name": "r²SCAN on a slab", "program": "dft", "known_error": "In our r²SCAN tests on four faces of Fe and Ni, work functions were 0.25 to 1.0 eV too low, and Fe's mean surface energy matched measurement; other magnets' are untested."}, "notes": ["Those differ slightly, which adds to the error of any difference between the runs, and can by itself fail a check.", "The slab was started in the crystal's magnetic order, and no other was tried at the face.", "The surface stress is rough: in our test on one face of a metal, it went from 0.8 to 1.9 N/m with the mesh and the thickness.", "The cut breaks 13.4 Sr–In (3.54 to 4.13 Å), 9.7 Sr–Sr (3.92 to 4.40 Å) and 1.2 In–In (2.82 Å) bonds per nm², for the two new faces together.", "The slab's two sides differ, so its energy and stress are their means, and any pair of numbers is in the order of the terminations.", "The slab is bare and stoichiometric. A learned potential (PET-OMat) chose its cut and starting positions, from which r²SCAN relaxed it, with its middle held. A reconstruction may have been missed, and no other thickness was tried."], "caution": "The crystal's structure or ground state is in some doubt; see the notes after the results.", "structure": {"cell": {"a": 8.778, "c": 16.511}, "sites": [["Sr", "4c", 0, 0, 0], ["Sr", "16l", 0.1772, 0.6772, 0.1446], ["In", "4a", 0, 0, 0.25], ["In", "8h", 0.3865, 0.8865, 0]], "relaxed_in": "r²SCAN", "starting_structure": "a measured one from the Crystallography Open Database", "slab": {"atoms": 32, "thickness_A": 15.5, "surface_cell": {"a": 8.78, "b": 10.33, "gamma": 115.1}}}, "values": {"mean_surface_energy_J_per_m2": 0.59, "work_function_eV": [2.46, 2.7], "mean_tensile_surface_stress_averaged_over_directions_N_per_m": 0.3, "outer_atoms_move_out_from_slab_middle_A": [{"Sr": -0.26}, {"Sr": -0.26}]}, "ground_state": {"method": "r²SCAN", "program": "dft", "energy_above_hull_meV_per_atom": 9, "magnetic_order": "ferromagnetic", "kind_of_order_is_decided_in_this_method": false}, "notes_on_the_results": {"notes": ["Another cut of this face gives 0.58 J/m².", "The remaining notes are on the crystal's structure and ground state.", "The magnetic order is undecided, since a rougher run with opposed spins, which are slight within the atomic spheres, ended near or below parallel spins and wasn't followed up. DFT often gives a metal weak moments that the real one lacks, so this one's may not be real."]}, "run_times": {"this_property": ["The learned potential PET-OMat, first guess at the structure, which DFT may not use (16 atoms): 13 s on 4 vCPUs (AMD EPYC).", "The learned potential PET-OMat, screening and relaxations of candidate slabs, 3 runs (at most 96 atoms): from 61 s (1 face) to 7.1 min (14 faces) on 16 vCPUs, summing to 9.7 min.", "r²SCAN relaxation in a fixed cell, 5 runs (spin-polarised, cell with vacuum): from 2.7 min (32 atoms, 25 k-points, 5 steps) to 22 min (32 atoms, 20 k-points, 7 steps) on 16 vCPUs (AMD EPYC), summing to 54 min.", "r²SCAN relaxation in a fixed cell (64 atoms, 12 k-points, spin-polarised, cell with vacuum, 8 steps): 18 min on 32 vCPUs (AMD EPYC).", "r²SCAN single point, 7 runs (spin-polarised): from 2.2 min (32 atoms, 49 k-points, cell with vacuum) to 17 min (32 atoms, 42 k-points, cell with vacuum) on 16 vCPUs (AMD EPYC), summing to 43 min.", "r²SCAN single point (64 atoms, 24 k-points, spin-polarised, cell with vacuum): 12 min on 32 vCPUs (AMD EPYC).", "r²SCAN single point, with its SCF unconverged (48 atoms, 30 k-points, spin-polarised, cell with vacuum): 2.6 h on 16 vCPUs (AMD EPYC).", "r²SCAN single point (48 atoms, 30 k-points, spin-polarised, cell with vacuum): 68 min on 32 vCPUs (AMD EPYC).", "r²SCAN single point (48 atoms, 30 k-points, spin-polarised, cell with vacuum): 3.5 h on 16 vCPUs (AMD EPYC).", "Together these used 178 vCPU-hours.", "These runs were for 6 cuts of its faces together."]}}